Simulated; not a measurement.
{"formula": "CrP3O9", "space_group": "Cc", "property": "electric field gradients and quadrupole couplings", "method": {"name": "r²SCAN+U (U = 1 eV on Cr)", "program": "dft", "known_error": "In our tests on 74 crystals, none a known magnet or with a U, 83 quadrupole couplings lay typically 10% from the measured ones, but small ones can be far off, and in four salts with nearly degenerate d orbitals Fe's Mössbauer splittings were mostly 1.6 to 3 times too large."}, "notes": ["The gradients are for atoms at rest. Vzz is the tensor's principal value of largest size. A coupling is the size of eQVzz/h, for the isotope's tabulated quadrupole moment Q (Stone, IAEA, INDC(NDS)-0833, 2021). A site's number counts its element's sites in the structure's order.", "The gradients are those of the magnetic state, whose order, uneven filling of the orbitals or slight distortion can give a site a gradient or an asymmetry that the structure's symmetry forbids. Where it makes a site's atoms differ, the largest is given. An NQR line leaves out the hyperfine field of that order, which would split it.", "The remaining notes are on the crystal's structure and ground state.", "In our tests on oxides, the gap in r²SCAN with a U missed measured ones by 0.5 eV on average, and was about as often too wide as too narrow.", "r²SCAN+U can choose the wrong magnetic order, or give one to a crystal that really has none."], "caution": "Some of these results are doubtful; see the notes after them.", "structure": {"cell": {"a": 13.08, "b": 19.025, "c": 9.369, "beta": 126.97}, "sites": [["Cr", "4a", 0, 0.0794, 0], ["Cr", "4a", 0.0024, 0.4113, 0.0038], ["Cr", "4a", 0.4802, 0.2557, 0.9676], ["P", "4a", 0.1258, 0.1956, 0.3032], ["P", "4a", 0.128, 0.1362, 0.8104], ["P", "4a", 0.1434, 0.4735, 0.8365], ["P", "4a", 0.2245, 0.3537, 0.7101], ["P", "4a", 0.2514, 0.3149, 0.2553], ["P", "4a", 0.266, 0.9814, 0.2751], ["P", "4a", 0.3494, 0.1377, 0.6566], ["P", "4a", 0.3534, 0.1979, 0.1559], ["P", "4a", 0.3663, 0.4684, 0.6804], ["O", "4a", 0.0125, 0.2113, 0.299], ["O", "4a", 0.0252, 0.1098, 0.8206], ["O", "4a", 0.0451, 0.4658, 0.8678], ["O", "4a", 0.088, 0.1694, 0.6402], ["O", "4a", 0.0974, 0.1635, 0.1375], ["O", "4a", 0.1281, 0.3068, 0.5621], ["O", "4a", 0.1268, 0.4677, 0.2195], ["O", "4a", 0.1338, 0.3385, 0.0795], ["O", "4a", 0.1512, 0.4013, 0.7602], ["O", "4a", 0.1546, 0.0188, 0.1193], ["O", "4a", 0.2151, 0.2625, 0.3522], ["O", "4a", 0.2166, 0.1445, 0.4654], ["O", "4a", 0.2171, 0.1898, 0.9687], ["O", "4a", 0.2257, 0.0747, 0.8582], ["O", "4a", 0.2678, 0.4057, 0.6216], ["O", "4a", 0.2816, 0.4767, 0.0234], ["O", "4a", 0.3332, 0.0616, 0.7076], ["O", "4a", 0.3356, 0.2704, 0.2199], ["O", "4a", 0.3375, 0.3224, 0.8779], ["O", "4a", 0.3386, 0.3685, 0.3894], ["O", "4a", 0.3572, 0.1892, 0.7827], ["O", "4a", 0.3676, 0.0222, 0.435], ["O", "4a", 0.3749, 0.1412, 0.2804], ["O", "4a", 0.3999, 0.4976, 0.8514], ["O", "4a", 0.455, 0.2096, 0.1322], ["O", "4a", 0.4567, 0.1388, 0.6421], ["O", "4a", 0.4769, 0.4473, 0.6819]], "relaxed_in": "r²SCAN+U (U = 1 eV on Cr)", "starting_structure": "a measured one from the Crystallography Open Database"}, "values": {"sites": {"Cr1": {"Vzz_1e21_V_per_m2": 1.13, "asymmetry": 0.83, "isotope": "53Cr", "quadrupole_coupling_size_MHz": 4.11, "highest_NQR_line_MHz": 2.28}, "Cr2": {"Vzz_1e21_V_per_m2": 1.64, "asymmetry": 0.29, "isotope": "53Cr", "quadrupole_coupling_size_MHz": 5.94, "highest_NQR_line_MHz": 3.01}, "Cr3": {"Vzz_1e21_V_per_m2": 0.68, "asymmetry": 0.22, "isotope": "53Cr", "quadrupole_coupling_size_MHz": 2.45, "highest_NQR_line_MHz": 1.24}, "P1": {"Vzz_1e21_V_per_m2": -6.72, "asymmetry": 0.63}, "P2": {"Vzz_1e21_V_per_m2": -6.81, "asymmetry": 0.61}, "P3": {"Vzz_1e21_V_per_m2": -6.57, "asymmetry": 0.54}, "P4": {"Vzz_1e21_V_per_m2": -6.6, "asymmetry": 0.85}, "P5": {"Vzz_1e21_V_per_m2": -6.63, "asymmetry": 0.82}, "P6": {"Vzz_1e21_V_per_m2": -6.54, "asymmetry": 0.87}, "P7": {"Vzz_1e21_V_per_m2": -6.31, "asymmetry": 0.55}, "P8": {"Vzz_1e21_V_per_m2": -6.56, "asymmetry": 0.57}, "P9": {"Vzz_1e21_V_per_m2": -6.57, "asymmetry": 0.68}, "O1": {"Vzz_1e21_V_per_m2": 10.0, "asymmetry": 0.22, "Vzz_axis": "towards a neighbouring P", "isotope": "17O", "quadrupole_coupling_size_MHz": 6.19, "highest_NQR_line_MHz": 1.84}, "O2": {"Vzz_1e21_V_per_m2": 10.2, "asymmetry": 0.16, "Vzz_axis": "towards a neighbouring P", "isotope": "17O", "quadrupole_coupling_size_MHz": 6.33, "highest_NQR_line_MHz": 1.89}, "O3": {"Vzz_1e21_V_per_m2": 10.1, "asymmetry": 0.11, "Vzz_axis": "towards a neighbouring P", "isotope": "17O", "quadrupole_coupling_size_MHz": 6.26, "highest_NQR_line_MHz": 1.87}, "O4": {"Vzz_1e21_V_per_m2": 10.3, "asymmetry": 0.33, "Vzz_axis": "towards a neighbouring P", "isotope": "17O", "quadrupole_coupling_size_MHz": 6.37, "highest_NQR_line_MHz": 1.87}, "O5": {"Vzz_1e21_V_per_m2": 9.58, "asymmetry": 0.37, "Vzz_axis": "at 12° to its shortest bond (to P)", "isotope": "17O", "quadrupole_coupling_size_MHz": 5.93, "highest_NQR_line_MHz": 1.73}, "O6": {"Vzz_1e21_V_per_m2": 10.5, "asymmetry": 0.15, "Vzz_axis": "towards a neighbouring P", "isotope": "17O", "quadrupole_coupling_size_MHz": 6.51, "highest_NQR_line_MHz": 1.94}, "O7": {"Vzz_1e21_V_per_m2": 10.6, "asymmetry": 0.11, "Vzz_axis": "towards a neighbouring P", "isotope": "17O", "quadrupole_coupling_size_MHz": 6.54, "highest_NQR_line_MHz": 1.96}, "O8": {"Vzz_1e21_V_per_m2": 9.72, "asymmetry": 0.28, "Vzz_axis": "towards a neighbouring P", "isotope": "17O", "quadrupole_coupling_size_MHz": 6.02, "highest_NQR_line_MHz": 1.78}, "O9": {"Vzz_1e21_V_per_m2": 15.0, "asymmetry": 0.21, "Vzz_axis": "at 15° to its shortest bond (to P)", "isotope": "17O", "quadrupole_coupling_size_MHz": 9.28, "highest_NQR_line_MHz": 2.76}, "O10": {"Vzz_1e21_V_per_m2": 10.6, "asymmetry": 0.08, "Vzz_axis": "towards a neighbouring P", "isotope": "17O", "quadrupole_coupling_size_MHz": 6.55, "highest_NQR_line_MHz": 1.96}, "O11": {"Vzz_1e21_V_per_m2": 14.6, "asymmetry": 0.27, "Vzz_axis": "at 20° to its shortest bond (to P)", "isotope": "17O", "quadrupole_coupling_size_MHz": 9.06, "highest_NQR_line_MHz": 2.68}, "O12": {"Vzz_1e21_V_per_m2": 14.7, "asymmetry": 0.3, "Vzz_axis": "at 17° to its shortest bond (to P)", "isotope": "17O", "quadrupole_coupling_size_MHz": 9.11, "highest_NQR_line_MHz": 2.69}, "O13": {"Vzz_1e21_V_per_m2": 14.9, "asymmetry": 0.33, "Vzz_axis": "at 18° to its shortest bond (to P)", "isotope": "17O", "quadrupole_coupling_size_MHz": 9.22, "highest_NQR_line_MHz": 2.71}, "O14": {"Vzz_1e21_V_per_m2": 14.6, "asymmetry": 0.24, "Vzz_axis": "at 17° to its shortest bond (to P)", "isotope": "17O", "quadrupole_coupling_size_MHz": 9.02, "highest_NQR_line_MHz": 2.67}, "O15": {"Vzz_1e21_V_per_m2": 14.5, "asymmetry": 0.26, "Vzz_axis": "at 20° to its shortest bond (to P)", "isotope": "17O", "quadrupole_coupling_size_MHz": 8.96, "highest_NQR_line_MHz": 2.65}, "O16": {"Vzz_1e21_V_per_m2": 14.5, "asymmetry": 0.39, "Vzz_axis": "at 21° to its shortest bond (to P)", "isotope": "17O", "quadrupole_coupling_size_MHz": 8.96, "highest_NQR_line_MHz": 2.61}, "O17": {"Vzz_1e21_V_per_m2": 14.9, "asymmetry": 0.28, "Vzz_axis": "at 20° to its shortest bond (to P)", "isotope": "17O", "quadrupole_coupling_size_MHz": 9.25, "highest_NQR_line_MHz": 2.73}, "O18": {"Vzz_1e21_V_per_m2": 14.5, "asymmetry": 0.24, "Vzz_axis": "at 16° to its shortest bond (to P)", "isotope": "17O", "quadrupole_coupling_size_MHz": 9.0, "highest_NQR_line_MHz": 2.67}, "O19": {"Vzz_1e21_V_per_m2": 10.0, "asymmetry": 0.21, "Vzz_axis": "towards a neighbouring P", "isotope": "17O", "quadrupole_coupling_size_MHz": 6.21, "highest_NQR_line_MHz": 1.85}, "O20": {"Vzz_1e21_V_per_m2": 10.7, "asymmetry": 0.22, "Vzz_axis": "at 12° to its shortest bond (to P)", "isotope": "17O", "quadrupole_coupling_size_MHz": 6.6, "highest_NQR_line_MHz": 1.96}, "O21": {"Vzz_1e21_V_per_m2": 9.97, "asymmetry": 0.17, "Vzz_axis": "towards a neighbouring P", "isotope": "17O", "quadrupole_coupling_size_MHz": 6.17, "highest_NQR_line_MHz": 1.84}, "O22": {"Vzz_1e21_V_per_m2": 10.1, "asymmetry": 0.25, "Vzz_axis": "towards a neighbouring P", "isotope": "17O", "quadrupole_coupling_size_MHz": 6.25, "highest_NQR_line_MHz": 1.85}, "O23": {"Vzz_1e21_V_per_m2": 10.4, "asymmetry": 0.11, "Vzz_axis": "towards a neighbouring P", "isotope": "17O", "quadrupole_coupling_size_MHz": 6.42, "highest_NQR_line_MHz": 1.92}, "O24": {"Vzz_1e21_V_per_m2": 9.73, "asymmetry": 0.39, "Vzz_axis": "towards a neighbouring P", "isotope": "17O", "quadrupole_coupling_size_MHz": 6.02, "highest_NQR_line_MHz": 1.76}, "O25": {"Vzz_1e21_V_per_m2": 10.0, "asymmetry": 0.15, "Vzz_axis": "towards a neighbouring P", "isotope": "17O", "quadrupole_coupling_size_MHz": 6.19, "highest_NQR_line_MHz": 1.85}, "O26": {"Vzz_1e21_V_per_m2": 9.88, "asymmetry": 0.13, "Vzz_axis": "towards a neighbouring P", "isotope": "17O", "quadrupole_coupling_size_MHz": 6.11, "highest_NQR_line_MHz": 1.83}, "O27": {"Vzz_1e21_V_per_m2": 9.95, "asymmetry": 0.19, "Vzz_axis": "towards a neighbouring P", "isotope": "17O", "quadrupole_coupling_size_MHz": 6.16, "highest_NQR_line_MHz": 1.84}}}, "ground_state": {"method": "r²SCAN+U", "program": "dft", "energy_above_hull_meV_per_atom": 0, "magnetic_order": "ferromagnetic", "kind_of_order_is_decided_in_this_method": false}, "notes_on_the_results": {"notes": ["By Löwdin's projections, O13's p orbital along the axis of Vzz holds 1.48 electrons, and the two across it 1.82 each on average; O17's p orbital along the axis of Vzz holds 1.48 electrons, and the two across it 1.82 each on average; O9's p orbital along the axis of Vzz holds 1.48 electrons, and the two across it 1.82 each on average. These counts move charge from anions to cations, so they compare only between sites with like neighbours, and to about 0.03 electron. In our tests such counts followed large changes of a gradient, but not always those of about 10%.", "Where the asymmetry is near 1, Vzz's sign and axis say little.", "The remaining notes are on the crystal's structure and ground state.", "The magnetic order is undecided, since the lowest states are too close to rank with confidence.", "The gap depends on the order: in r²SCAN+U and on the same k-points, another state, with opposed spins and no net moment, has a gap that is 0.13 eV wider."]}, "run_times": {"this_property": ["r²SCAN+U single point with electric field gradients (78 atoms, 48 k-points, spin-polarised): 4.5 min on 16 vCPUs (AMD EPYC).", "r²SCAN+U single point (78 atoms, 48 k-points, spin-polarised): 5.7 min on 16 vCPUs (AMD EPYC).", "Together these used 2.7 vCPU-hours."]}}